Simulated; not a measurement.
{"material": "amorphous In₄₇Sn₃₁Ga₂₂ oxide", "family": "amorphous oxide semiconductors", "design": {"base": "In", "second": "Sn", "second_percent": 31, "third": "Ga", "third_percent": 22, "fourth": null, "fourth_percent": 0}, "nominal_atomic_percent": {"Ga": 8.29, "In": 17.7, "O": 62.34, "Sn": 11.68}, "method": "One cell of this glass, which learned potentials quenched from the melt and DFT then relaxed. One cell's values scatter about the glass's. Springs kept the hot anions from pairing. So fast a quench leaves more disorder than a real glass has, and the composition may really crystallise or unmix. VASP then calculated the cells in r²SCAN+rVV10 at one k-point, without spin. A cell counts as relaxed if no force is over 0.15 eV/Å. A learned potential proposes how the ions follow a strain or a field, and directions in which it slides are pinned. That can leave one cell's modulus a fifth too high. The moduli are Voigt's averages, an upper bound. Neighbours are counted within 1.32 times the cation's usual distance to its three nearest anions, and their means are over the cations. The mean bond length averages each kind of bond's median. The formation energy is from the elements' crystals and molecules, whose runs had their own cutoff and k-meshes, with no correction. The electrons' responses are plain r²SCAN's. The spectrum is of independent electrons on a finer mesh, with the empty bands raised by HSE06's shift. Tauc's line is fitted where α is 30,000 to 200,000 per cm, and no gap is given where it ends well below the cells' lowest transitions. The index is at 633 nm, from ε∞ in a finite field, with that spectrum's dispersion.", "check_against_measurements": {"summary": "Against measurements on dense films and bulk glasses of oxides and oxynitrides, this method's mean error, and its root-mean-square error in a change, were: density 1% low and 5% (45 cases); Young's modulus 18% low and 21% (29 cases); index 1% high and 3% (34 cases); dielectric constant κ 3% low and 37% (76 cases); Tauc gap 13% low and 23% (31 cases, and 1 with no value). Over amorphous materials of all sorts, they were 1% high and 2% for 50 bond lengths, and 1% high and 13% for 53 coordination numbers. No formation energy or thermal conductivity was compared.", "properties": {"density": {"bar": "met", "least_change_taken_as_resolved": "12%"}, "Young's modulus": {"bar": "missed, with an error in a change of 21% (23% among films), against a bar of 11% and 64% for predicting no change", "least_change_taken_as_resolved": "26%"}, "refractive index": {"bar": "missed, with an error in a change of 4.1% among films, against a bar of 3.5% and 19% for predicting no change", "least_change_taken_as_resolved": "7%"}, "dielectric constant κ": {"bar": "missed, with an error in a change of 37% (45% among films), against a bar of 15% and 90% for predicting no change", "least_change_taken_as_resolved": "57%"}, "mean bond length": {"bar": "missed, with an error in a change of 2.7% among films, against a bar of 2% and 22% for predicting no change", "least_change_taken_as_resolved": "4%"}, "mean coordination number": {"bar": "missed, with an error in a change of 13% (15% among films), against a bar of 10% and 69% for predicting no change", "least_change_taken_as_resolved": "17%"}}}, "atoms_in_the_cell": {"Ga": 8, "In": 18, "O": 63, "Sn": 12}, "density_g_per_cm3": 6.591, "youngs_modulus_gpa": 111.55, "mean_coordination": 5.605, "mean_bond_length_angstrom": 2.088, "formation_energy_ev_per_atom": -1.811, "bulk_modulus_gpa": 100.356, "shear_modulus_gpa": 42.423, "failures": [], "structure_from_the_learned_potential": {"cubic_cell_side_angstrom": 10.852, "positions_angstrom": {"Ga": [[1.916, 0.893, 3.845], [9.835, 8.334, 5.932], [6.077, 2.383, 8.167], [2.79, 10.149, 1.268], [10.421, 7.2, 1.139], [10.002, 4.209, 2.497], [2.611, 5.032, 7.88], [5.864, 4.935, 7.43]], "In": [[0.897, 8.668, 3.746], [3.669, 3.288, 5.803], [4.034, 2.907, 2.474], [7.324, 2.993, 5.007], [7.573, 5.922, 0.768], [1.462, 4.541, 10.607], [10.506, 9.979, 10.18], [2.486, 5.979, 2.586], [5.145, 0.265, 4.109], [8.172, 0.187, 7.25], [6.617, 8.864, 5.346], [7.145, 2.616, 1.769], [2.676, 7.826, 9.297], [8.082, 9.594, 2.002], [10.782, 3.197, 7.106], [4.771, 4.644, 10.739], [8.977, 2.604, 9.968], [3.711, 7.366, 6.068]], "O": [[3.265, 3.123, 8.001], [9.95, 4.634, 5.703], [10.489, 7.165, 4.546], [6.863, 9.323, 7.685], [6.847, 10.042, 3.648], [9.353, 5.881, 1.877], [1.714, 4.147, 6.098], [6.214, 0.282, 6.103], [9.861, 10.208, 8.186], [4.062, 4.459, 3.917], [9.352, 4.016, 8.55], [9.891, 9.945, 3.143], [3.138, 5.607, 9.661], [4.441, 9.379, 5.597], [4.188, 5.264, 6.748], [9.939, 1.077, 0.013], [2.573, 1.508, 2.087], [8.743, 2.967, 3.134], [0.26, 1.618, 3.127], [5.962, 2.193, 3.482], [8.2, 7.643, 5.231], [3.24, 8.441, 0.386], [7.482, 4.245, 6.77], [6.108, 9.295, 10.466], [4.692, 10.2, 1.82], [9.667, 6.896, 7.231], [4.325, 6.968, 2.464], [8.272, 6.764, 9.775], [5.59, 2.805, 6.431], [6.933, 7.707, 1.924], [0.756, 8.973, 5.967], [7.705, 1.661, 8.604], [5.671, 6.653, 10.528], [8.958, 1.844, 5.798], [7.249, 0.577, 1.003], [2.965, 0.145, 7.468], [5.158, 0.909, 8.839], [3.061, 4.48, 1.237], [3.449, 0.236, 10.492], [0.786, 0.747, 5.436], [5.984, 4.791, 1.774], [0.786, 4.73, 3.279], [7.918, 3.844, 0.306], [2.317, 6.822, 4.544], [10.775, 3.552, 0.919], [1.039, 10.509, 0.845], [5.497, 7.057, 5.016], [0.292, 6.432, 10.428], [2.189, 6.864, 7.43], [0.771, 1.516, 8.094], [9.468, 8.699, 0.621], [3.508, 1.594, 4.534], [1.118, 7.477, 2.028], [1.845, 2.481, 10.453], [5.804, 4.003, 9.037], [1.318, 9.389, 8.984], [0.843, 4.7, 8.526], [7.3, 5.041, 4.286], [6.695, 6.575, 7.463], [5.172, 2.423, 0.677], [2.351, 10.014, 3.247], [4.496, 8.377, 8.246], [9.029, 10.027, 5.656]], "Sn": [[5.612, 5.794, 3.514], [0.754, 5.614, 5.082], [9.932, 5.9, 8.911], [5.126, 8.187, 1.09], [0.889, 10.478, 7.258], [8.27, 5.847, 5.974], [4.871, 10.242, 7.409], [9.85, 0.638, 4.425], [0.723, 1.642, 1.114], [6.524, 7.817, 9.01], [5.428, 0.407, 0.096], [2.733, 1.488, 8.998]]}}, "structure_relaxed_by_dft": {"cubic_cell_side_angstrom": 10.841, "positions_angstrom": {"Ga": [[1.91, 0.898, 3.842], [9.829, 8.332, 5.926], [6.071, 2.382, 8.151], [2.788, 10.127, 1.267], [10.406, 7.194, 1.154], [9.993, 4.185, 2.515], [2.598, 5.018, 7.869], [5.858, 4.941, 7.431]], "In": [[0.899, 8.671, 3.745], [3.662, 3.293, 5.792], [4.027, 2.907, 2.469], [7.307, 2.981, 5.006], [7.568, 5.912, 0.771], [1.46, 4.535, 10.601], [10.499, 9.963, 10.167], [2.486, 5.974, 2.589], [5.123, 0.259, 4.098], [8.168, 0.19, 7.248], [6.621, 8.86, 5.335], [7.125, 2.609, 1.771], [2.665, 7.809, 9.285], [8.075, 9.596, 1.998], [10.749, 3.183, 7.091], [4.759, 4.639, 10.728], [8.971, 2.599, 9.968], [3.702, 7.364, 6.062]], "O": [[3.275, 3.115, 7.995], [9.932, 4.637, 5.691], [10.481, 7.162, 4.528], [6.86, 9.32, 7.681], [6.843, 10.041, 3.637], [9.341, 5.865, 1.895], [1.702, 4.131, 6.098], [6.212, 0.296, 6.096], [9.855, 10.189, 8.168], [4.063, 4.459, 3.917], [9.323, 4.012, 8.543], [9.885, 9.946, 3.136], [3.133, 5.602, 9.65], [4.425, 9.38, 5.581], [4.18, 5.264, 6.74], [9.936, 1.067, 0.006], [2.571, 1.509, 2.082], [8.727, 2.925, 3.155], [0.255, 1.633, 3.118], [5.944, 2.179, 3.478], [8.194, 7.637, 5.215], [3.242, 8.421, 0.383], [7.473, 4.239, 6.765], [6.108, 9.289, 10.45], [4.697, 10.191, 1.812], [9.661, 6.889, 7.223], [4.323, 6.957, 2.456], [8.271, 6.761, 9.765], [5.58, 2.8, 6.409], [6.932, 7.699, 1.924], [0.778, 8.958, 5.964], [7.697, 1.656, 8.61], [5.664, 6.644, 10.508], [8.965, 1.861, 5.82], [7.248, 0.585, 0.984], [2.966, 0.147, 7.447], [5.156, 0.898, 8.828], [3.056, 4.472, 1.241], [3.444, 0.231, 10.476], [0.768, 0.742, 5.426], [5.975, 4.775, 1.774], [0.796, 4.718, 3.292], [7.926, 3.842, 0.33], [2.319, 6.816, 4.542], [10.766, 3.548, 0.92], [1.032, 10.486, 0.849], [5.494, 7.055, 5.011], [0.291, 6.43, 10.421], [2.162, 6.852, 7.417], [0.773, 1.514, 8.09], [9.448, 8.694, 0.627], [3.5, 1.599, 4.539], [1.131, 7.481, 2.023], [1.85, 2.478, 10.44], [5.796, 4.0, 9.036], [1.332, 9.389, 8.977], [0.83, 4.681, 8.524], [7.292, 5.028, 4.276], [6.693, 6.583, 7.449], [5.16, 2.419, 0.661], [2.368, 10.005, 3.252], [4.489, 8.361, 8.238], [9.022, 10.029, 5.643]], "Sn": [[5.608, 5.793, 3.51], [0.754, 5.617, 5.09], [9.923, 5.888, 8.901], [5.126, 8.177, 1.086], [0.896, 10.468, 7.245], [8.257, 5.844, 5.959], [4.867, 10.226, 7.4], [9.819, 0.664, 4.406], [0.728, 1.635, 1.108], [6.527, 7.812, 9.004], [5.426, 0.408, 0.084], [2.732, 1.482, 8.985]]}}, "run_times": ["melt and quench on the learned potential PET-MAD-S 1.6 (with VASP's single points, to correct its pressure), 6 runs (98 to 101 atoms): 3,669 to 6,786 s each on 16 vCPUs (AMD EPYC).", "r²SCAN+rVV10 relaxation in VASP, 6 runs (98 to 101 atoms): 1,000 to 7,917 s each on 16 vCPUs (AMD EPYC, Intel Xeon).", "r²SCAN response to a field in VASP, 4 runs (98 to 101 atoms): 2,758 to 6,445 s each on 16 vCPUs (AMD EPYC, Intel Xeon).", "r²SCAN+rVV10 force constants in VASP, 4 runs (98 to 101 atoms): 1,404 to 2,479 s each on 16 vCPUs (AMD EPYC, Intel Xeon).", "r²SCAN+rVV10 elastic constants in VASP, 6 runs (98 to 101 atoms): 2,491 to 4,554 s each on 16 vCPUs (AMD EPYC, Intel Xeon).", "HSE06 levels in VASP, 4 runs (98 to 101 atoms): 369 to 567 s each on 16 vCPUs (AMD EPYC).", "r²SCAN optical spectrum in VASP, 4 runs (98 to 101 atoms): 1,522 to 2,019 s each on 16 vCPUs (AMD EPYC, Intel Xeon)."]}